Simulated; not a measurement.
{"formula": "MgZnO2", "space_group": "R-3m", "property": "point defect", "of": {"defect": "interstitial H"}, "method": {"name": "r²SCAN supercell at one k-point, searched from several starting structures in PBEsol, corrected for its size, and set against HSE06's band edges", "program": "VASP 6.6.1, with our DFT code for the band edges and the permittivity, and pydefect 0.10.1 for the correction", "known_error": "Hydrogen's levels were 0.07 eV from measured ones on average in eight semiconductors, though in wide gaps it came out deep where a shallow state is also seen; formation energies were 0.5 eV off for Schottky and Frenkel pairs, nearly all in halides, and a like calculation of neutral oxygen vacancies was 0.8 eV off."}, "notes": ["Charges from +1 to −1 were calculated, in a supercell of 80 atoms whose images lie 9.9 Å apart. There, at one mean-value k-point, away from Γ, VASP relaxed ten defect structures with PBEsol, and then, with r²SCAN, the best at each charge that the defect held. A relaxation stops, often at its first step in the second functional, once it is predicted to gain under 4 meV more in the first or 8 meV in the second, and that gain is counted. One that runs out of steps may have up to 50 meV left. The size correction (after Kumagai and Oba) uses a static permittivity of 14.0 to 16.5 by axis.", "Only its likeliest places were calculated, so a lower one may have been missed. Only the nearest neighbours are listed, so longer bonds may be left out. HSE06 often makes so wide a gap too narrow, by a few tenths of an eV or, in the widest, by over 2 eV, so levels may lie further from one edge or both than is given, and one just inside the true gap may be missed. The edges' error also passes into the formation energies of charged states, and of those with a shallow or localised carrier.", "The remaining notes are on the crystal's structure and ground state.", "The gap in r²SCAN is typically 20 to 30% too narrow, by our tests."], "caution": "Some of these results are doubtful; see the notes after them.", "values": {"host_band_gap_eV": 4.47, "stable_charges": [1, -1], "further_charges_may_be_stable": true, "transition_levels": [{"charges": "+1/-1", "above_valence_band_eV": 4.25, "below_conduction_band_eV": 0.21}], "formation_energy_with_fermi_level_at_valence_band_top_eV": {"+1": -0.87, "-1": 7.64}, "formation_energy_with_fermi_level_in_mid_gap_eV": 1.36, "growth_for_these_energies": {"favours_the_defect": "most", "chemical_potentials_from_elements_at_0_K_eV": {"H": -0.71}, "in_equilibrium_with": ["H₂ gas at 1000 K and 1 bar"]}}, "structure": {"cell": {"a": 3.001, "c": 14.626}, "sites": [["Mg", "3a", 0, 0, 0], ["Zn", "3b", 0, 0, 0.5], ["O", "6c", 0, 0, 0.2523]], "relaxed_in": "r²SCAN", "starting_structure": "a calculated one from the Alexandria database"}, "ground_state": {"method": "r²SCAN", "program": "our DFT code", "energy_above_hull_meV_per_atom": 50, "magnetic_order": "none"}, "notes_on_the_results": {"notes": ["Aligned by the mean electrostatic potential, HSE06's valence-band top lies 0.92 eV below r²SCAN's, and its conduction-band bottom 0.19 eV above r²SCAN's, whose gap is 3.36 eV with the supercell's settings. Unless it is said below, a deep level stays put while those edges move, so its depth changes by that edge's shift.", "The level (+1/−1) takes more than one electron at once, but there the charge 0 lies 0.03 eV higher with its electron self-trapped (and its self-interaction taken out), so near that a negative U isn't shown.", "At a charge of +1, it has 1 O at 0.97 Å. At a charge of −1, it has 3 Zn at 1.72 Å and 1 Mg at 1.91 Å.", "The following capture's numbers are only for information, and aren't settled, since one of its two states is never stable. At a charge of 0 the defect can capture a hole from the valence-band top, which frees 4.29 eV. The atoms then move, by 2.7 amu^½ Å in mass-weighted distance, and give 1.65 eV to phonons, so the emission peaks at 2.64 eV. Of that relaxation, 0.44 eV is the correction for the cell's size, mostly for the ions' polarisation beyond it. The motion and its forces are only those within the cell. By the forces that set off that motion, the phonons' mean energy is 170 meV, and so the Huang–Rhys factor is 9.7. That makes the band 1.25 eV wide at half its height in the cold, and 1.25 eV at 300 K. The two states' parabolas cross 1.1 eV up, which is the classical barrier to capture without light. Any error in HSE06's gap passes into these energies. This capture is at the level (+1/0), 4.29 eV above the valence-band top and 0.18 eV below the conduction-band bottom. That isn't among the levels above, since the state at a charge of 0 misses being stable by 0.03 eV where it comes nearest. In that state the electron traps itself. 26% of its orbital is on one Zn, with 38% in all on three O and 8% on one H nearby. The Zn's 5 bonds to O, of 1.97 to 2.17 Å, change by between −0.01 and +0.12 Å. Farther out, one H at 1.95 Å moves most, by 0.38 Å.", "With the Fermi level at the valence-band top, the formation energy is 3.41 eV at a charge of 0. By these runs that charge is never stable.", "H₂ is taken as no richer than at 1000 K and 1 bar, and all else is at 0 K. Steam and hydrogen's other gaseous compounds are counted only as solids at 0 K, so in a crystal that hydrogen reduces easily the true formation energy is higher. With the Fermi level less than 0.87 eV above the valence-band top its energy is below zero, so it would form until it had pushed the Fermi level back."]}, "run_times": {"this_property": ["Our DFT code, r²SCAN single point (4 atoms, 256 k-points): 5 s on 4 vCPUs (AMD EPYC).", "Our DFT code, HSE06 single point with band energies (4 atoms, 196 k-points, bands at 2 k-points): 9 s on 16 vCPUs (AMD EPYC).", "Our DFT code, r²SCAN single point with band energies (4 atoms, 500 k-points, bands at 4 k-points): 3 s on 4 vCPUs (AMD EPYC).", "Our DFT code, r²SCAN DFPT Γ-point phonons, permittivity and Born charges with their ground state (4 atoms, 256 k-points, further k-points of its own for the field's response): 10 s on 4 vCPUs (AMD EPYC).", "pydefect, finite-size charge corrections, 16 runs: 2 to 4 s each on 4 vCPUs (Intel Xeon), summing to 37 s.", "Its runs, timed or not, include those on the perfect crystal, and any on an element, but not those behind its hull of competing phases."]}}